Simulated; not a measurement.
{"formula": "Hg2P2Se6", "space_group": "C2/c", "property": "relaxed structure and formation energy", "method": {"name": "r²SCAN+rVV10", "program": "dft", "known_error": "On layered crystals in our tests, it missed measured formation enthalpies by 0.08 eV per atom and volumes by 1.9% on average. Its competing phases and elements may have used any of our builds. Put on one zero, their energies agreed within 0.13 meV per atom in nine of ten, but about one magnetic run in fifty ended in another state."}, "notes": ["A learned potential took the relaxation's first steps, and DFT finished it. No distortion of lower symmetry was looked for, except any that an order of spins or orbitals brings, so the crystal may be unstable against one.", "The values with spin–orbit coupling rest on a further run, with no atom moved. All the others leave it out.", "The hull is built from a list of measured and predicted phases of these elements, in the same method. Most of those were relaxed by a learned potential and then loosely by DFT, which in a few left the potential's cell as it was.", "A label such as Se1 counts that element's sites, in the structure's order.", "The gap in r²SCAN+rVV10 is typically 20 to 30% too narrow, by our tests."], "values": {"formation_energy_eV_per_atom": -0.188, "energy_above_hull_meV_per_atom": 0, "cohesive_energy_eV_per_atom": 2.67, "band_gap_eV": 1.41, "gap_is_direct": false, "least_direct_gap_eV": 1.44, "density_g_per_cm3": 6.11, "volume_Å3_per_atom": 25.48, "magnetic_order": "none", "formation_energy_with_spin_orbit_eV_per_atom": -0.19, "band_gap_with_spin_orbit_eV": 1.37, "least_direct_gap_with_spin_orbit_eV": 1.38, "dimensions_of_bonding": 2, "is_polar": false, "nearest_neighbours_Å": {"P–Se": 2.17, "Hg–Se": 2.6}, "neighbours": {"Hg": "4 Se (1 at 2.60, 2 at 2.73 and 1 at 2.85 Å) [HgSe₄, with angles of 87 to 139°]", "P": "3 Se (1 at 2.17, 1 at 2.20 and 1 at 2.21 Å) and 1 P at 2.30 Å", "Se1": "1 P at 2.20 Å and 1 Hg at 2.60 Å (P–Se–Hg 102°)", "Se2": "1 P at 2.21 Å and 2 Hg at 2.73 and 2.85 Å", "Se3": "1 P at 2.17 Å and 1 Hg at 2.73 Å (P–Se–Hg 96°)"}, "shortest_distances_of_other_pairs_Å": {"Hg–Hg": 3.7}, "lowest_mixture_of_other_formulas": [{"formula": "Hg2P2Se7", "space_group": "C2", "share_of_atoms": 0.733, "formation_energy_eV_per_atom": -0.151, "structure_is_by_analogy": true}, {"formula": "HgSe", "space_group": "P3_221", "share_of_atoms": 0.133, "formation_energy_eV_per_atom": -0.254, "structure_is_from": "the Materials Project"}, {"formula": "PSe", "space_group": "P2_1/c", "share_of_atoms": 0.133, "formation_energy_eV_per_atom": -0.082, "structure_is_from": "the Materials Project"}], "energy_above_that_mixture_meV_per_atom": -33}, "measured": ["Measured at an unlisted temperature: a = 6.545 Å, b = 11.377 Å, c = 13.610 Å and β = 98.47° (Jandali et al., Zeitschrift für anorganische und allgemeine Chemie 447, 105, 1978; COD 1537462). The relaxed volume is 1.7% larger. In the measured cell, the relaxed fractional coordinates put every atom within 0.14 Å of its measured place. One P atom's nearest P in the measured crystal lies at 2.39 Å, and in the relaxed one those two lie 2.30 Å apart. Either the calculation or the measurement may be at fault, since published coordinates are often much less sure than the cell.", "Measured: density 6.2 g/cm³ (monoclinic, calculated from X-ray cell).", "Measured: density 6.05 g/cm³ (monoclinic, directly measured, not X-ray).", "Measured: volume 25.06 Å³/atom (diffraction)."], "structure": {"cell": {"a": 6.572, "b": 11.445, "c": 13.691, "beta": 98.28}, "sites": [["Hg", "8f", 0.1765, 0.0918, 0.4393], ["P", "8f", 0.206, 0.2339, 0.9168], ["Se", "8f", 0.1188, 0.4186, 0.1227], ["Se", "8f", 0.1279, 0.1996, 0.6124], ["Se", "8f", 0.2142, 0.1096, 0.1583]], "relaxed_in": "r²SCAN+rVV10", "before_relaxation": {"source": "a measured one from the Crystallography Open Database", "space_group": "C2/c", "cell": {"a": 6.545, "b": 11.377, "c": 13.61, "beta": 98.47}, "sites": [["Hg", "8f", 0.1769, 0.0957, 0.4299], ["P", "8f", 0.2076, 0.2331, 0.9128], ["Se", "8f", 0.1159, 0.419, 0.1218], ["Se", "8f", 0.1286, 0.1966, 0.6117], ["Se", "8f", 0.2161, 0.1077, 0.1564]]}}, "notes_on_the_results": {"notes": ["Through its 4 Se, Hg shares an edge with 1 Hg, and corners with 4 P. Through its 3 Se, P shares corners with 4 Hg.", "The strongest bonds, judged by their lengths, form layers, and the shortest contact between those is Se–Se at 3.74 Å.", "The formation energy is relative to solid Hg, black P (measured enthalpies usually start from red P or else from white P, which lies higher) and trigonal Se.", "The HgSe in the mixture lies 24 meV per atom below its usual form, which is in space group F-43m (COD 9000047).", "Another structure of this formula, one built by analogy with a form of HgPS₃, in space group P-1, lies 1 meV per atom above the crystal, which counts as a tie, and has nearly the same volume.", "No moments survive from a start with parallel spins.", "The band gap is indirect, from a point near k = (0.08, 0, 0.01) to a point near k = (0, 0.09, 0). At their nearest, the two edges' k-points lie 0.09 Å⁻¹ apart. The least direct gap lies at Γ. Here k is in the reciprocal axes of the conventional cell."]}, "run_times": {"relaxation_and_ground_state": ["r²SCAN+rVV10 single point (20 atoms, 24 k-points, spin-polarised): 15 s on 16 vCPUs (AMD EPYC).", "r²SCAN+rVV10 single point (20 atoms, 12 k-points): 14 s on 4 vCPUs (AMD EPYC).", "r²SCAN+rVV10 relaxation, 2 runs (20 atoms): 18 s (105 k-points, 2 steps) and 30 s (24 k-points, 11 steps) on 16 vCPUs (AMD EPYC).", "r²SCAN+rVV10 single point with band energies, 4 runs (20 atoms, 24 k-points): from 8 s (bands at 5 k-points) to 24 s (bands at 67 k-points) on 16 vCPUs (AMD EPYC), summing to 56 s.", "r²SCAN+rVV10+SOC single point with band energies (20 atoms, 12 k-points, bands at 13 k-points): 27 s on 16 vCPUs (AMD EPYC).", "Together these used 40 vCPU-minutes."]}}